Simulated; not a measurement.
{"formula": "LuVO4", "space_group": "I4_1/amd", "property": "point defect", "of": {"defect": "Tm on Lu's site"}, "method": {"name": "r²SCAN supercell at one k-point, searched from several starting structures in PBEsol, corrected for its size, and set against HSE06's band edges, with the 4f electrons of Tm held in the core, as many as Tm³⁺ has", "program": "VASP 6.6.1, with our DFT code for the band edges and the permittivity, and pydefect 0.10.1 for the correction", "known_error": "This sort of defect wasn't checked systematically, but donors' levels deeper than 0.1 eV were 0.4 eV from measured ones on average, and anion vacancies' 0.6 eV; any level at which the 4f shell of Tm gains or loses an electron is missing, and so is any charge that needs one; formation energies were 0.5 eV off for Schottky and Frenkel pairs, nearly all in halides, and a like calculation of neutral oxygen vacancies was 0.8 eV off."}, "notes": ["Charges from +2 to −2 were calculated, in a supercell of 72 atoms whose images lie 9.9 Å apart. There, at one mean-value k-point, away from Γ, VASP relaxed 14 defect structures with PBEsol, and then, with r²SCAN, the best at each charge that the defect held. A relaxation stops, often at its first step in the second functional, once it is predicted to gain under 4 meV more in the first or 8 meV in the second, and that gain is counted. One that runs out of steps may have up to 50 meV left. The size correction (after Kumagai and Oba) uses a static permittivity of 9.4 to 16.0 by axis.", "The 4f electrons of Tm are held in the core, so any band edge, level or trapping that they would bring is left out.", "An electron that might trap itself beside it wasn't sought. Only the nearest neighbours are listed, so longer bonds may be left out.", "The remaining notes are on the crystal's structure and ground state.", "In our tests on thirteen oxides of pentavalent V, the gap in r²SCAN was from 13% narrower than the measured one to 30% wider, and more often wider."], "caution": "Some of these results are doubtful; see the notes after them.", "values": {"stable_charges": null, "transition_levels": null, "formation_energy_with_fermi_level_at_valence_band_top_eV": null, "formation_energy_with_fermi_level_in_mid_gap_eV": null}, "structure": {"origin_choice": 2, "cell": {"a": 7.016, "c": 6.215}, "sites": [["Lu", "4a", 0, 0.75, 0.125], ["V", "4b", 0, 0.25, 0.375], ["O", "16h", 0, 0.0631, 0.1996]], "relaxed_in": "r²SCAN", "starting_structure": "a measured one from the Crystallography Open Database"}, "ground_state": {"method": "r²SCAN", "program": "our DFT code", "energy_above_hull_meV_per_atom": 0, "magnetic_order": "none"}, "notes_on_the_results": {"notes": ["The band edges are HSE06's, by our DFT code, 4.5 eV apart. Aligned by the mean electrostatic potential, HSE06's valence-band top lies 0.68 eV below r²SCAN's, and its conduction-band bottom 0.51 eV above r²SCAN's, whose gap is 3.28 eV with the supercell's settings. Unless it is said below, a deep level stays put while those edges move, so its depth changes by that edge's shift.", "The defect's levels aren't settled, since the search for a trapped hole found only one that has at most a quarter of its orbital on any one atom, and whose depth this method can't give. Such a carrier can still be a small polaron that one atom shares with its neighbours. By r²SCAN or r²SCAN+rVV10, with the self-interaction taken out, most that we examined had over two thirds of their orbital on seven atoms.", "What follows is what came out all the same, and none of it is settled. The states that are counted give no level in the gap.", "At a charge of 0, it has 8 O at 2.24 to 2.40 Å, where Lu had 8 O at 2.24 to 2.41 Å.", "At a charge of +2 it can rearrange, but the best such structure that was found misses being stable by 0.65 eV where it comes nearest: it has 8 O at 2.10 to 2.49 Å, where Lu had 8 O at 2.24 to 2.41 Å, and lies 0.3 Å off the site.", "Formation energy, not settled: 0.05 eV with the Fermi level in mid-gap (0.05 eV at the valence-band top and 0.05 eV at the conduction-band bottom), under the conditions of growth that favour the defect most, with chemical potentials, counted from the elements at 0 K, of −9.66 eV for Tm and −9.18 eV for Lu, in equilibrium with solid TmVO₄ from the Materials Project.", "These further numbers aren't settled. At a charge of +1 the search for a trapped hole found one that is bound by 0.31 eV, but only 19% of it lies on its leading atom. The distortion that traps the hole costs 0.44 eV, so that its light would peak at 3.73 eV."]}, "run_times": {"this_property": ["Our DFT code, r²SCAN single point (12 atoms, 4×4×4 k-mesh): 7 s on 4 vCPUs (AMD EPYC).", "Our DFT code, HSE06 single point (12 atoms, 32 k-points): 12 s on 16 vCPUs (AMD EPYC).", "Our DFT code, r²SCAN single point with band energies (12 atoms, 5×5×5 k-mesh, bands at 4 k-points): 6 s on 4 vCPUs (AMD EPYC).", "Our DFT code, r²SCAN DFPT Γ-point phonons, permittivity and Born charges with their ground state (12 atoms, 4×4×4 k-mesh, further k-points of its own for the field's response): 11 s on 16 vCPUs (AMD EPYC).", "pydefect, finite-size charge corrections, 18 runs: 2 to 5 s each on 4 vCPUs, summing to 43 s.", "Its runs, timed or not, include those on the perfect crystal, and any on an element, but not those behind its hull of competing phases."]}}